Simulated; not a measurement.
{"material": "Ni₂Ga₃ on β-Ga₂O₃(100)", "family": "contacts to zinc oxide and gallium oxide", "design": {"semiconductor": "beta-Ga2O3", "face": "(100)", "contact": "Ni2Ga3"}, "name": "Ni₂Ga₃ on β-Ga₂O₃(100)", "semiconductor": "beta-Ga2O3", "semiconductor_face": "(100)", "contact": "Ni2Ga3", "contact_structure": "relaxed from COD 7221118", "contact_space_group": "P-3m1", "spin": "none, so any magnetic order is left out", "terminating_element": null, "segregated_element": null, "method": "Periodic cells of alternating semiconductor and contact, each with two interfaces and its own orientation of the contact, which takes the strain. The learned potential PET-MAD chose each cell's endings and arrangement. The DFT code then relaxed all but the semiconductor's middle in r²SCAN (PAW, 480 eV). A barrier joins r²SCAN's Fermi level to the bulk's HSE06 band edges through the electrostatic potential in that middle. It and the interface energy are means of the cell's two interfaces. The interface energy is against the bulk semiconductor and the strained contact, whose strain energy is the learned potential's, at the chemical potentials given, which are in the middle of any range that is left free, and against the pure element for any added atoms. That with no reservoir has each cell at the potentials that favour it least, of those that the two crystals allow. A relaxation has settled once its forces are under 0.12 eV/Å and the next step promises under 0.03 eV, or once they are under 0.35 eV/Å and two steps have gained under 0.03 eV.", "check_against_measurements": {"summary": "This method failed its comparison with measurements on such contacts. Against published electron barriers of 28 contacts on ZnO and β-Ga₂O₃, it was 0.57 eV off (root mean square), and 0.28 eV too low on average. The difference between two contacts was 0.75 eV off, which is worse than the 0.25 eV of predicting none, as it makes barriers vary with the metal far more than measured ones do. Compounds and interface energies are unchecked. That comparison came before the search was made to favour stoichiometric faces, and a rerun of most of its cases was still worse than predicting none. The calculated gaps of ZnO and β-Ga₂O₃ are only 2.50 and 4.19 eV, against a measured 3.35 (as quoted in Allen's thesis, University of Canterbury, 2008) and 4.88 (as quoted by Mock et al., Physical Review B 96, 245205, 2017), so hole barriers are probably too low. So these values are this method's, and aren't known to be a real contact's.", "properties": {}}, "notes": ["every interface is clean and at 0 K; the search lets the outer 3 to 4 Å of each crystal mix, which for a reactive metal can take up most or all of the contact, as that may be only 11 Å thick", "the search is short and can miss the lowest arrangement, and the barriers have no image lowering or band bending", "the k-mesh is shifted to leave out the zone's centre, so states at a band's very edge aren't sampled; a negative barrier means that the Fermi level lies in the band, and its size is rough", "in choosing the cells, any more or less O than a stoichiometric face has was priced at whichever end of the semiconductor's range of chemical potentials favours it least"], "caution": "Some of these results are doubtful; see the notes after them.", "electron_barrier_eV": 0.28, "hole_barrier_eV": 3.91, "hse06_band_gap_eV": 4.19, "interface_energy_J_per_m2": 1.7, "interface_energy_with_no_reservoir_J_per_m2": 1.79, "values_are": "means over the cells", "cells_without_a_result": 0, "barrier_standard_error_eV": 0.14, "barrier_standard_error_is": "from the 0.27 eV by which such a contact's cells usually scatter", "chemical_potentials_against_the_elements_eV": {"Ga": -0.35, "O": -3.24, "Ni": -0.53}, "cells": [{"contact_face": "(01-11)", "contact_strains_percent": [0.7, -2.7], "area_angstrom2": 70.6, "formula": "Ga109Ni30O96", "electron_barrier_eV": 0.42, "hole_barrier_eV": 3.77, "interface_energy_J_per_m2": 1.68, "k_mesh": [4, 4, 1], "largest_force_eV_per_angstrom": 0.044, "relaxation_settled": true, "thickest_mixed_layer_angstrom": 0.0, "contact_atoms": 75, "contact_atoms_over_3.6_angstrom_from_the_semiconductors": 57, "structure_from_the_learned_potential": {"lattice_angstrom": [[6.077, 5.808, 0.0], [-6.077, 5.808, 0.0], [0.507, 0.122, 39.072]], "species": ["Ni", "Ni", "Ni", "Ga", "Ga", "Ga", "Ga", "Ga", "Ga", "Ni", "Ni", "Ni", "Ga", "Ga", "Ni", "Ni", "Ga", "Ni", "Ga", "Ga", "Ga", "O", "O", "Ga", "O", "Ga", "O", "O", "O", "O", "O", "Ga", "Ga", "Ga", "Ga", "Ga", "Ga", "O", "O", "O", "O", "O", "O", "O", "O", "Ga", "Ga", "Ga", "Ga", "Ga", "Ga", "Ga", "Ga", "O", "O", "O", "O", "O", "O", "O", "O", "O", "O", "O", "O", "O", "O", "O", "O", "Ga", "Ga", "Ga", "Ga", "Ga", "Ga", "Ga", "Ga", "O", "O", "O", "O", "O", "O", "O", "O", "Ga", "Ga", "Ga", "Ga", "Ga", "Ga", "Ga", "Ga", "O", "O", "O", "O", "O", "O", "O", "O", "O", "O", "O", "O", "O", "O", "O", "O", "Ga", "Ga", "Ga", "Ga", "Ga", "Ga", "Ga", "Ga", "O", "O", "O", "O", "O", "O", "O", "O", "Ga", "Ga", "Ga", "Ga", "Ga", "Ga", "Ga", "Ga", "O", "O", "O", "O", "O", "O", "O", "O", "O", "O", "O", "O", "O", "O", "O", "O", "Ga", "Ga", "Ga", "Ga", "Ga", "Ga", "Ga", "Ga", "O", "O", "O", "O", "O", "O", "O", "O", "Ga", "Ga", "Ga", "Ga", "Ga", "Ga", "O", "O", "O", "O", "O", "O", "Ga", "Ga", "O", "O", "Ga", "Ga", "Ga", "Ni", "Ga", "Ni", "Ni", "Ga", "Ga", "Ni", "Ni", "Ni", "Ga", "Ga", "Ga", "Ga", "Ga", "Ga", "Ni", "Ni", "Ni", "Ga", "Ga", "Ga", "Ni", "Ni", "Ni", "Ga", "Ga", "Ga", "Ga", "Ga", "Ga", "Ni", "Ni", "Ni", "Ga", "Ga", "Ga", "Ni", "Ni", "Ni", "Ga", "Ga", "Ga", "Ga", "Ga", "Ga", "Ni", "Ni", "Ni", "Ga", "Ga", "Ga"], "cartesian_positions_angstrom": [[0.509, 10.583, -16.15], [2.536, 4.773, -16.148], [-1.515, 4.763, -16.074], [0.516, 3.345, -15.903], [2.526, 9.154, -15.903], [-1.516, 9.107, -15.772], [2.572, 6.702, -14.742], [0.472, 0.893, -14.739], [-1.516, 6.709, -14.612], [4.56, 5.243, -14.387], [0.497, 5.276, -14.356], [-3.529, 5.274, -14.357], [2.519, 4.073, -13.73], [0.523, 9.881, -13.73], [0.366, 2.939, -13.528], [2.678, 8.747, -13.53], [-1.517, 4.34, -13.236], [-1.517, 8.644, -13.25], [-3.737, 7.298, -13.082], [0.706, 7.299, -13.081], [-1.518, 1.503, -13.09], [1.304, 7.35, -11.112], [-4.336, 7.348, -11.114], [-3.106, 2.998, -11.029], [-1.516, 1.564, -11.069], [0.063, 3.001, -11.027], [-1.518, 4.359, -11.077], [-1.517, 7.524, -10.977], [1.616, 4.206, -10.905], [1.423, 10.016, -10.906], [-1.52, 10.049, -10.898], [3.09, 2.991, -10.665], [-0.053, 8.802, -10.665], [1.504, 5.822, -10.019], [-4.537, 5.823, -10.02], [-1.517, 5.907, -10.033], [4.561, 5.855, -9.992], [-3.049, 2.887, -9.059], [0.011, 2.887, -9.058], [3.023, 5.909, -9.008], [0.02, 0.101, -9.008], [-3.023, 5.866, -9.0], [-0.01, 5.867, -9.0], [3.046, 2.879, -8.802], [-0.008, 8.688, -8.802], [-1.519, 2.914, -7.988], [1.458, 2.925, -7.867], [1.581, 8.732, -7.868], [-1.519, 8.739, -7.741], [3.03, 5.771, -7.04], [-6.067, 5.771, -7.04], [-0.01, 5.73, -7.039], [-3.027, 5.73, -7.039], [-1.518, 4.501, -7.061], [1.506, 4.543, -7.026], [-4.542, 4.543, -7.025], [4.558, 4.581, -6.992], [4.558, 7.18, -6.939], [-4.576, 7.154, -6.897], [1.54, 7.154, -6.898], [-1.519, 7.12, -6.866], [-3.041, 5.954, -5.073], [-0.003, 0.154, -5.069], [0.004, 5.954, -5.073], [3.042, 5.962, -5.069], [-3.038, 8.578, -4.931], [0.0, 2.77, -4.931], [0.0, 8.578, -4.931], [3.038, 8.578, -4.931], [-1.519, 7.369, -4.864], [1.519, 1.561, -4.864], [1.519, 7.369, -4.864], [-1.519, 1.561, -4.864], [-3.038, 4.38, -4.054], [0.0, 10.188, -4.054], [0.0, 4.38, -4.054], [3.038, 4.38, -4.054], [-1.519, 4.423, -3.02], [-4.557, 4.423, -3.02], [1.519, 4.423, -3.02], [4.557, 4.423, -3.02], [-1.519, 7.234, -2.931], [-4.557, 7.234, -2.931], [1.519, 7.234, -2.931], [4.557, 7.234, -2.931], [0.0, 7.276, -1.897], [-3.038, 7.276, -1.897], [3.038, 7.276, -1.897], [0.0, 1.469, -1.897], [-1.519, 4.288, -1.087], [1.519, 10.096, -1.087], [1.519, 4.288, -1.087], [-1.519, 10.096, -1.087], [0.0, 3.079, -1.02], [-3.038, 3.079, -1.02], [3.038, 3.079, -1.02], [0.0, 8.886, -1.02], [0.0, 5.69, -0.913], [-3.038, 5.69, -0.913], [3.038, 5.69, -0.913], [0.0, 11.498, -0.913], [-1.519, 4.504, 0.913], [-4.557, 4.504, 0.913], [1.519, 4.504, 0.913], [4.557, 4.504, 0.913], [-1.519, 7.116, 1.02], [-4.557, 7.116, 1.02], [1.519, 7.116, 1.02], [4.557, 7.116, 1.02], [0.0, 5.907, 1.087], [-3.038, 5.907, 1.087], [3.038, 5.907, 1.087], [0.0, 0.099, 1.087], [-1.519, 2.918, 1.897], [1.519, 8.726, 1.897], [1.519, 2.918, 1.897], [-1.519, 8.726, 1.897], [0.0, 2.961, 2.931], [-3.038, 2.961, 2.931], [3.038, 2.961, 2.931], [0.0, 8.769, 2.931], [0.0, 5.772, 3.02], [-3.038, 5.772, 3.02], [3.038, 5.772, 3.02], [0.0, 11.58, 3.02], [1.519, 5.814, 4.054], [-1.519, 5.814, 4.054], [4.557, 5.814, 4.054], [-4.557, 5.814, 4.054], [0.0, 2.826, 4.864], [3.038, 8.634, 4.864], [-3.038, 8.634, 4.864], [0.0, 8.634, 4.864], [1.519, 1.616, 4.931], [-1.519, 1.616, 4.931], [-1.519, 7.424, 4.931], [1.519, 7.424, 4.931], [1.523, 4.233, 5.07], [-1.516, 4.241, 5.074], [-1.523, 10.041, 5.07], [1.516, 10.048, 5.074], [-3.038, 3.074, 6.867], [0.02, 3.04, 6.896], [-0.02, 8.848, 6.897], [3.038, 3.014, 6.939], [3.038, 5.612, 6.997], [-0.015, 5.651, 7.027], [0.014, 11.459, 7.026], [-3.039, 5.691, 7.065], [-4.549, 4.464, 7.04], [-1.53, 4.465, 7.04], [1.508, 4.424, 7.04], [4.566, 4.424, 7.04], [3.039, 7.264, 7.743], [-0.061, 7.27, 7.867], [0.062, 1.462, 7.866], [-3.037, 7.28, 7.987], [-1.526, 1.504, 8.801], [1.527, 7.312, 8.801], [1.529, 10.135, 9.001], [-1.53, 4.326, 9.002], [-1.501, 10.091, 9.01], [1.5, 4.283, 9.01], [-1.508, 7.306, 9.057], [1.508, 1.498, 9.056], [3.037, 4.341, 9.993], [-3.039, 4.289, 10.031], [0.016, 10.181, 10.026], [-0.017, 4.373, 10.026], [4.504, 7.204, 10.664], [1.571, 7.204, 10.664], [3.038, 5.954, 10.898], [-0.096, 0.181, 10.908], [0.097, 5.988, 10.91], [3.038, 8.479, 10.971], [-3.038, 5.838, 11.075], [-3.04, 8.628, 11.068], [-4.622, 7.197, 11.024], [-1.456, 7.195, 11.026], [-0.216, 2.842, 11.114], [0.218, 8.651, 11.114], [-3.037, 8.686, 13.087], [-0.816, 2.886, 13.08], [0.819, 8.695, 13.08], [3.04, 7.342, 13.251], [-3.034, 5.846, 13.232], [-1.156, 7.247, 13.523], [1.16, 1.439, 13.523], [0.999, 6.11, 13.724], [5.084, 6.109, 13.719], [-5.048, 4.915, 14.35], [-1.022, 4.913, 14.352], [3.042, 4.946, 14.38], [-3.036, 3.478, 14.604], [1.052, 3.487, 14.736], [-1.048, 9.294, 14.737], [3.039, 6.887, 15.769], [-1.0, 6.841, 15.895], [1.005, 1.034, 15.898], [-3.037, 5.426, 16.07], [5.066, 5.416, 16.143], [1.017, 5.414, 16.147], [-1.016, 4.199, 16.671], [1.021, 10.004, 16.667], [3.043, 4.23, 16.705], [1.019, 3.011, 17.251], [-3.035, 2.998, 17.198], [-1.013, 8.815, 17.252], [-3.034, 7.329, 17.554], [-1.022, 1.53, 17.55], [1.024, 7.333, 17.55], [-3.034, 4.939, 18.637], [5.072, 4.946, 18.66], [1.008, 4.945, 18.668], [-1.018, 3.463, 18.981], [1.02, 9.263, 18.974], [3.045, 3.451, 18.989], [1.016, 2.251, 19.534], [3.039, 8.059, 19.519], [-1.006, 8.059, 19.55], [-3.027, 6.847, 20.087], [-1.013, 1.051, 20.079], [1.012, 6.856, 20.094], [-1.012, 5.372, 20.428], [-5.054, 5.366, 20.398], [3.036, 5.365, 20.406], [-1.011, 2.982, 21.512], [1.007, 8.786, 21.516], [3.053, 2.974, 21.517], [1.013, 1.49, 21.817], [3.045, 7.302, 21.814], [-1.009, 7.312, 21.868], [-3.028, 6.112, 22.398], [5.067, 6.081, 22.364], [1.012, 6.113, 22.4]]}, "structure_relaxed_in_r2scan": {"lattice_angstrom": [[6.077, 5.808, 0.0], [-6.077, 5.808, 0.0], [0.527, 0.185, 39.084]], "species": ["Ni", "Ni", "Ni", "Ga", "Ga", "Ga", "Ga", "Ga", "Ga", "Ni", "Ni", "Ni", "Ga", "Ga", "Ni", "Ni", "Ga", "Ni", "Ga", "Ga", "Ga", "O", "O", "Ga", "O", "Ga", "O", "O", "O", "O", "O", "Ga", "Ga", "Ga", "Ga", "Ga", "Ga", "O", "O", "O", "O", "O", "O", "O", "O", "Ga", "Ga", "Ga", "Ga", "Ga", "Ga", "Ga", "Ga", "O", "O", "O", "O", "O", "O", "O", "O", "O", "O", "O", "O", "O", "O", "O", "O", "Ga", "Ga", "Ga", "Ga", "Ga", "Ga", "Ga", "Ga", "O", "O", "O", "O", "O", "O", "O", "O", "Ga", "Ga", "Ga", "Ga", "Ga", "Ga", "Ga", "Ga", "O", "O", "O", "O", "O", "O", "O", "O", "O", "O", "O", "O", "O", "O", "O", "O", "Ga", "Ga", "Ga", "Ga", "Ga", "Ga", "Ga", "Ga", "O", "O", "O", "O", "O", "O", "O", "O", "Ga", "Ga", "Ga", "Ga", "Ga", "Ga", "Ga", "Ga", "O", "O", "O", "O", "O", "O", "O", "O", "O", "O", "O", "O", "O", "O", "O", "O", "Ga", "Ga", "Ga", "Ga", "Ga", "Ga", "Ga", "Ga", "O", "O", "O", "O", "O", "O", "O", "O", "Ga", "Ga", "Ga", "Ga", "Ga", "Ga", "O", "O", "O", "O", "O", "O", "Ga", "Ga", "O", "O", "Ga", "Ga", "Ga", "Ni", "Ga", "Ni", "Ni", "Ga", "Ga", "Ni", "Ni", "Ni", "Ga", "Ga", "Ga", "Ga", "Ga", "Ga", "Ni", "Ni", "Ni", "Ga", "Ga", "Ga", "Ni", "Ni", "Ni", "Ga", "Ga", "Ga", "Ga", "Ga", "Ga", "Ni", "Ni", "Ni", "Ga", "Ga", "Ga", "Ni", "Ni", "Ni", "Ga", "Ga", "Ga", "Ga", "Ga", "Ga", "Ni", "Ni", "Ni", "Ga", "Ga", "Ga"], "cartesian_positions_angstrom": [[0.491, 10.558, -16.139], [2.522, 4.75, -16.129], [-1.527, 4.73, -16.072], [0.507, 3.305, -15.889], [2.508, 9.114, -15.892], [-1.53, 9.08, -15.804], [2.552, 6.671, -14.697], [0.466, 0.863, -14.706], [-1.528, 6.664, -14.625], [4.546, 5.221, -14.4], [0.479, 5.243, -14.378], [-3.536, 5.247, -14.38], [2.509, 4.09, -13.674], [0.513, 9.901, -13.683], [0.406, 2.918, -13.506], [2.61, 8.725, -13.506], [-1.534, 4.235, -13.359], [-1.526, 8.656, -13.391], [-3.695, 7.306, -13.124], [0.634, 7.306, -13.126], [-1.524, 1.492, -13.104], [1.292, 7.358, -11.103], [-4.317, 7.351, -11.109], [-3.098, 3.03, -11.026], [-1.536, 1.559, -11.082], [0.06, 3.045, -11.043], [-1.524, 4.328, -11.008], [-1.515, 7.506, -10.878], [1.634, 4.212, -10.867], [1.411, 10.016, -10.868], [-1.517, 10.028, -10.811], [3.096, 2.973, -10.64], [-0.054, 8.782, -10.638], [1.508, 5.842, -10.015], [-4.543, 5.839, -10.017], [-1.52, 5.884, -9.994], [4.556, 5.862, -9.991], [-3.051, 2.89, -9.015], [0.014, 2.889, -9.023], [3.024, 5.916, -8.974], [0.015, 0.109, -8.979], [-3.039, 5.856, -8.96], [0.002, 5.856, -8.962], [3.04, 2.884, -8.763], [0.001, 8.694, -8.761], [-1.517, 2.918, -7.981], [1.453, 2.932, -7.854], [1.585, 8.741, -7.848], [-1.518, 8.744, -7.736], [3.03, 5.767, -7.038], [-6.068, 5.769, -7.04], [-0.006, 5.727, -7.034], [-3.03, 5.728, -7.034], [-1.518, 4.5, -7.021], [1.507, 4.537, -6.969], [-4.544, 4.54, -6.967], [4.558, 4.577, -6.947], [4.558, 7.18, -6.902], [-4.58, 7.156, -6.863], [1.541, 7.155, -6.862], [-1.518, 7.121, -6.839], [-3.039, 5.963, -5.04], [-0.003, 0.162, -5.035], [0.002, 5.962, -5.039], [3.043, 5.97, -5.035], [-3.038, 8.578, -4.931], [0.0, 2.77, -4.931], [0.0, 8.578, -4.931], [3.038, 8.578, -4.931], [-1.519, 7.369, -4.864], [1.519, 1.561, -4.864], [1.519, 7.369, -4.864], [-1.519, 1.561, -4.864], [-3.038, 4.38, -4.054], [0.0, 10.188, -4.054], [0.0, 4.38, -4.054], [3.038, 4.38, -4.054], [-1.519, 4.423, -3.02], [-4.557, 4.423, -3.02], [1.519, 4.423, -3.02], [4.557, 4.423, -3.02], [-1.519, 7.234, -2.931], [-4.557, 7.234, -2.931], [1.519, 7.234, -2.931], [4.557, 7.234, -2.931], [0.0, 7.276, -1.897], [-3.038, 7.276, -1.897], [3.038, 7.276, -1.897], [0.0, 1.469, -1.897], [-1.519, 4.288, -1.087], [1.519, 10.096, -1.087], [1.519, 4.288, -1.087], [-1.519, 10.096, -1.087], [0.0, 3.079, -1.02], [-3.038, 3.079, -1.02], [3.038, 3.079, -1.02], [0.0, 8.886, -1.02], [0.0, 5.69, -0.913], [-3.038, 5.69, -0.913], [3.038, 5.69, -0.913], [0.0, 11.498, -0.913], [-1.519, 4.504, 0.913], [-4.557, 4.504, 0.913], [1.519, 4.504, 0.913], [4.557, 4.504, 0.913], [-1.519, 7.116, 1.02], [-4.557, 7.116, 1.02], [1.519, 7.116, 1.02], [4.557, 7.116, 1.02], [0.0, 5.907, 1.087], [-3.038, 5.907, 1.087], [3.038, 5.907, 1.087], [0.0, 0.099, 1.087], [-1.519, 2.918, 1.897], [1.519, 8.726, 1.897], [1.519, 2.918, 1.897], [-1.519, 8.726, 1.897], [0.0, 2.961, 2.931], [-3.038, 2.961, 2.931], [3.038, 2.961, 2.931], [0.0, 8.769, 2.931], [0.0, 5.772, 3.02], [-3.038, 5.772, 3.02], [3.038, 5.772, 3.02], [0.0, 11.58, 3.02], [1.519, 5.814, 4.054], [-1.519, 5.814, 4.054], [4.557, 5.814, 4.054], [-4.557, 5.814, 4.054], [0.0, 2.826, 4.864], [3.038, 8.634, 4.864], [-3.038, 8.634, 4.864], [0.0, 8.634, 4.864], [1.519, 1.616, 4.931], [-1.519, 1.616, 4.931], [-1.519, 7.424, 4.931], [1.519, 7.424, 4.931], [1.522, 4.224, 5.035], [-1.519, 4.232, 5.04], [-1.523, 10.032, 5.036], [1.518, 10.04, 5.04], [-3.038, 3.072, 6.839], [0.022, 3.036, 6.864], [-0.023, 8.848, 6.862], [3.036, 3.013, 6.902], [3.036, 5.616, 6.948], [-0.013, 5.655, 6.968], [0.012, 11.462, 6.97], [-3.039, 5.693, 7.022], [-4.551, 4.466, 7.035], [-1.526, 4.466, 7.034], [1.509, 4.424, 7.041], [4.564, 4.426, 7.039], [3.037, 7.258, 7.736], [-0.067, 7.262, 7.848], [0.065, 1.452, 7.855], [-3.041, 7.275, 7.982], [-1.522, 1.499, 8.764], [1.517, 7.306, 8.761], [1.516, 10.143, 8.962], [-1.518, 4.335, 8.96], [-1.507, 10.083, 8.975], [1.504, 4.274, 8.98], [-1.507, 7.303, 9.016], [1.505, 1.494, 9.024], [3.038, 4.328, 9.993], [-3.039, 4.306, 9.993], [0.01, 10.156, 10.016], [-0.015, 4.35, 10.018], [4.498, 7.217, 10.641], [1.572, 7.216, 10.639], [3.035, 5.97, 10.814], [-0.116, 0.17, 10.866], [0.107, 5.982, 10.868], [3.034, 8.493, 10.877], [-3.034, 5.861, 11.007], [-3.022, 8.63, 11.083], [-4.618, 7.145, 11.043], [-1.461, 7.159, 11.027], [-0.241, 2.838, 11.11], [0.225, 8.639, 11.104], [-3.036, 8.688, 13.106], [-0.865, 2.874, 13.125], [0.883, 8.682, 13.127], [3.042, 7.328, 13.391], [-3.026, 5.945, 13.363], [-1.093, 7.261, 13.507], [1.11, 1.453, 13.507], [1.003, 6.085, 13.686], [5.084, 6.088, 13.678], [-5.038, 4.935, 14.38], [-1.024, 4.931, 14.383], [3.046, 4.956, 14.403], [-3.032, 3.512, 14.625], [1.05, 3.506, 14.708], [-1.036, 9.314, 14.698], [3.046, 6.903, 15.806], [-0.993, 6.868, 15.894], [1.008, 1.062, 15.891], [-3.034, 5.443, 16.076], [5.07, 5.424, 16.132], [1.025, 5.424, 16.142], [-1.009, 4.198, 16.658], [1.024, 10.005, 16.656], [3.046, 4.223, 16.687], [1.024, 3.026, 17.264], [-3.028, 3.017, 17.226], [-1.011, 8.83, 17.261], [-3.03, 7.344, 17.568], [-1.011, 1.541, 17.56], [1.024, 7.346, 17.562], [-3.028, 4.966, 18.647], [5.076, 4.975, 18.657], [1.015, 4.972, 18.671], [-1.014, 3.487, 18.985], [1.024, 9.287, 18.972], [3.05, 3.482, 18.987], [1.021, 2.274, 19.543], [3.043, 8.074, 19.527], [-1.001, 8.09, 19.558], [-3.021, 6.87, 20.102], [-1.008, 1.068, 20.099], [1.018, 6.879, 20.115], [-1.006, 5.391, 20.44], [-5.05, 5.386, 20.416], [3.042, 5.383, 20.429], [-1.004, 3.014, 21.519], [1.018, 8.82, 21.524], [3.053, 3.009, 21.526], [1.019, 1.525, 21.822], [3.053, 7.336, 21.825], [-1.006, 7.341, 21.86], [-3.025, 6.16, 22.428], [5.073, 6.136, 22.399], [1.018, 6.161, 22.429]]}}, {"contact_face": "(01-11)", "contact_strains_percent": [0.7, -2.7], "area_angstrom2": 70.6, "formula": "Ga109Ni30O96", "electron_barrier_eV": 0.31, "hole_barrier_eV": 3.87, "interface_energy_J_per_m2": 1.69, "k_mesh": [4, 4, 1], "largest_force_eV_per_angstrom": 0.089, "relaxation_settled": true, "thickest_mixed_layer_angstrom": 0.0, "contact_atoms": 75, "contact_atoms_over_3.6_angstrom_from_the_semiconductors": 57, "structure_from_the_learned_potential": {"lattice_angstrom": [[6.077, 5.808, 0.0], [-6.077, 5.808, 0.0], [-1.519, 2.767, 39.062]], "species": ["Ni", "Ni", "Ni", "Ga", "Ga", "Ga", "Ga", "Ga", "Ga", "Ni", "Ni", "Ni", "Ga", "Ga", "Ni", "Ni", "Ga", "Ni", "Ga", "Ga", "Ga", "O", "O", "Ga", "Ga", "O", "O", "O", "O", "O", "O", "Ga", "Ga", "Ga", "Ga", "Ga", "Ga", "O", "O", "O", "O", "O", "O", "O", "O", "Ga", "Ga", "Ga", "Ga", "Ga", "Ga", "Ga", "Ga", "O", "O", "O", "O", "O", "O", "O", "O", "O", "O", "O", "O", "O", "O", "O", "O", "Ga", "Ga", "Ga", "Ga", "Ga", "Ga", "Ga", "Ga", "O", "O", "O", "O", "O", "O", "O", "O", "Ga", "Ga", "Ga", "Ga", "Ga", "Ga", "Ga", "Ga", "O", "O", "O", "O", "O", "O", "O", "O", "O", "O", "O", "O", "O", "O", "O", "O", "Ga", "Ga", "Ga", "Ga", "Ga", "Ga", "Ga", "Ga", "O", "O", "O", "O", "O", "O", "O", "O", "Ga", "Ga", "Ga", "Ga", "Ga", "Ga", "Ga", "Ga", "O", "O", "O", "O", "O", "O", "O", "O", "O", "O", "O", "O", "O", "O", "O", "O", "Ga", "Ga", "Ga", "Ga", "Ga", "Ga", "Ga", "Ga", "O", "O", "O", "O", "O", "O", "O", "O", "Ga", "Ga", "Ga", "Ga", "Ga", "Ga", "O", "O", "O", "O", "O", "O", "Ga", "Ga", "O", "O", "Ga", "Ga", "Ga", "Ni", "Ga", "Ni", "Ni", "Ga", "Ga", "Ni", "Ni", "Ni", "Ga", "Ga", "Ga", "Ga", "Ga", "Ga", "Ni", "Ni", "Ni", "Ga", "Ga", "Ga", "Ni", "Ni", "Ni", "Ga", "Ga", "Ga", "Ga", "Ga", "Ga", "Ni", "Ni", "Ni", "Ga", "Ga", "Ga", "Ni", "Ni", "Ni", "Ga", "Ga", "Ga", "Ga", "Ga", "Ga", "Ni", "Ni", "Ni", "Ga", "Ga", "Ga"], "cartesian_positions_angstrom": [[-0.502, 6.875, -16.147], [3.549, 6.875, -16.145], [-4.553, 6.888, -16.062], [-2.519, 8.303, -15.895], [-0.513, 2.495, -15.898], [1.522, 8.346, -15.766], [-0.466, 4.95, -14.733], [3.514, 4.95, -14.732], [-4.553, 4.937, -14.594], [1.524, 6.404, -14.383], [-2.543, 6.375, -14.35], [-0.487, 0.568, -14.35], [-0.523, 7.573, -13.725], [3.57, 7.572, -13.721], [-2.674, 8.714, -13.523], [-0.356, 2.907, -13.528], [1.523, 1.502, -13.227], [1.522, 8.793, -13.246], [-0.695, 10.159, -13.073], [-2.334, 4.347, -13.076], [1.523, 4.342, -13.08], [-1.732, 4.311, -11.091], [-1.301, 10.121, -11.092], [-0.068, 2.857, -11.025], [-2.974, 8.662, -11.022], [1.521, 1.496, -11.084], [1.521, 4.293, -11.052], [1.519, 7.426, -10.936], [-1.422, 7.455, -10.932], [-1.616, 1.647, -10.933], [1.52, 9.953, -10.928], [2.986, 8.669, -10.662], [0.052, 8.669, -10.662], [-1.535, 5.851, -10.023], [4.578, 5.851, -10.023], [-4.555, 5.769, -10.016], [1.521, 5.823, -9.995], [3.05, 2.926, -9.052], [-0.013, 2.926, -9.053], [-0.015, 5.821, -9.009], [3.058, 5.82, -9.009], [-3.044, 5.862, -8.992], [0.011, 0.055, -8.992], [-3.046, 2.915, -8.796], [0.008, 8.723, -8.796], [1.518, 2.917, -7.983], [-1.458, 2.925, -7.859], [-1.58, 8.733, -7.858], [1.519, 8.747, -7.733], [0.003, 5.726, -7.036], [3.035, 5.726, -7.036], [-3.034, 5.761, -7.031], [-0.004, 11.569, -7.031], [1.52, 4.509, -7.063], [4.545, 4.534, -6.997], [-1.506, 4.534, -6.996], [-4.557, 4.57, -6.945], [-4.557, 7.182, -6.936], [4.58, 7.147, -6.904], [-1.539, 7.147, -6.904], [1.519, 7.116, -6.881], [-3.038, 5.967, -5.063], [0.001, 0.159, -5.063], [-0.0, 5.957, -5.071], [3.039, 5.958, -5.071], [-3.038, 8.578, -4.931], [0.0, 2.77, -4.931], [0.0, 8.578, -4.931], [3.038, 8.578, -4.931], [-1.519, 7.369, -4.864], [1.519, 1.561, -4.864], [1.519, 7.369, -4.864], [-1.519, 1.561, -4.864], [-3.038, 4.38, -4.054], [0.0, 10.188, -4.054], [0.0, 4.38, -4.054], [3.038, 4.38, -4.054], [-1.519, 4.423, -3.02], [-4.557, 4.423, -3.02], [1.519, 4.423, -3.02], [4.557, 4.423, -3.02], [-1.519, 7.234, -2.931], [-4.557, 7.234, -2.931], [1.519, 7.234, -2.931], [4.557, 7.234, -2.931], [0.0, 7.276, -1.897], [-3.038, 7.276, -1.897], [3.038, 7.276, -1.897], [0.0, 1.469, -1.897], [-1.519, 4.288, -1.087], [1.519, 10.096, -1.087], [1.519, 4.288, -1.087], [-1.519, 10.096, -1.087], [0.0, 3.079, -1.02], [-3.038, 3.079, -1.02], [3.038, 3.079, -1.02], [0.0, 8.886, -1.02], [0.0, 5.69, -0.913], [-3.038, 5.69, -0.913], [3.038, 5.69, -0.913], [0.0, 11.498, -0.913], [-1.519, 4.504, 0.913], [-4.557, 4.504, 0.913], [1.519, 4.504, 0.913], [4.557, 4.504, 0.913], [-1.519, 7.116, 1.02], [-4.557, 7.116, 1.02], [1.519, 7.116, 1.02], [4.557, 7.116, 1.02], [0.0, 5.907, 1.087], [-3.038, 5.907, 1.087], [3.038, 5.907, 1.087], [0.0, 0.099, 1.087], [-1.519, 2.918, 1.897], [1.519, 8.726, 1.897], [1.519, 2.918, 1.897], [-1.519, 8.726, 1.897], [0.0, 2.961, 2.931], [-3.038, 2.961, 2.931], [3.038, 2.961, 2.931], [0.0, 8.769, 2.931], [0.0, 5.772, 3.02], [-3.038, 5.772, 3.02], [3.038, 5.772, 3.02], [0.0, 11.58, 3.02], [1.519, 5.814, 4.054], [-1.519, 5.814, 4.054], [4.557, 5.814, 4.054], [-4.557, 5.814, 4.054], [0.0, 2.826, 4.864], [3.038, 8.634, 4.864], [-3.038, 8.634, 4.864], [0.0, 8.634, 4.864], [1.519, 1.616, 4.931], [-1.519, 1.616, 4.931], [-1.519, 7.424, 4.931], [1.519, 7.424, 4.931], [1.52, 4.237, 5.072], [-1.519, 4.237, 5.072], [-1.518, 10.036, 5.064], [1.519, 10.036, 5.064], [-0.0, 3.079, 6.881], [3.059, 3.047, 6.904], [-3.059, 3.047, 6.904], [0.0, 8.82, 6.936], [-0.001, 11.433, 6.948], [3.025, 5.66, 6.998], [-3.026, 5.66, 6.997], [-0.001, 5.685, 7.066], [4.552, 4.435, 7.032], [-4.554, 4.435, 7.032], [1.515, 4.469, 7.036], [-1.518, 4.469, 7.037], [0.0, 1.449, 7.735], [2.978, 7.27, 7.859], [-2.976, 7.27, 7.858], [0.001, 7.279, 7.983], [-4.564, 7.278, 8.794], [4.565, 7.278, 8.796], [-1.51, 10.136, 8.993], [1.51, 10.137, 8.993], [1.538, 4.373, 9.01], [-1.538, 4.373, 9.01], [1.532, 7.267, 9.052], [-1.531, 7.267, 9.052], [0.0, 4.373, 9.995], [-0.0, 10.235, 10.019], [3.057, 4.343, 10.026], [-3.057, 4.342, 10.026], [-1.467, 1.527, 10.662], [1.466, 1.528, 10.66], [0.002, 0.244, 10.928], [3.134, 8.546, 10.935], [-3.136, 8.547, 10.934], [-0.001, 2.769, 10.93], [0.001, 5.905, 11.05], [-0.001, 8.697, 11.084], [1.582, 7.34, 11.022], [-1.585, 7.342, 11.022], [3.259, 5.881, 11.094], [-3.257, 5.882, 11.092], [0.003, 5.846, 13.077], [-3.857, 5.838, 13.07], [3.862, 5.839, 13.072], [0.002, 1.388, 13.248], [0.001, 8.684, 13.231], [-1.88, 7.279, 13.516], [1.883, 7.28, 13.518], [2.046, 2.612, 13.717], [-2.044, 2.615, 13.718], [-2.011, 9.619, 14.346], [2.013, 9.621, 14.347], [0.002, 3.781, 14.377], [0.002, 11.058, 14.598], [1.992, 5.237, 14.73], [-1.988, 5.238, 14.732], [0.002, 1.84, 15.764], [-2.031, 7.691, 15.89], [2.037, 7.691, 15.89], [0.004, 9.11, 16.06], [2.03, 3.314, 16.142], [-2.022, 3.315, 16.142], [4.063, 4.53, 16.664], [-4.055, 4.53, 16.665], [0.004, 4.497, 16.702], [2.026, 5.718, 17.246], [0.003, 11.542, 17.196], [-2.019, 5.718, 17.246], [0.003, 7.203, 17.55], [4.066, 7.203, 17.548], [-4.062, 7.203, 17.548], [0.003, 9.596, 18.625], [-2.024, 3.783, 18.664], [2.031, 3.783, 18.664], [4.067, 5.274, 18.969], [-4.058, 5.274, 18.97], [0.004, 5.268, 18.992], [2.037, 6.477, 19.53], [0.005, 0.67, 19.53], [-2.027, 6.478, 19.529], [0.004, 7.687, 20.067], [4.067, 7.682, 20.09], [-4.058, 7.682, 20.09], [-2.025, 9.171, 20.396], [2.031, 9.171, 20.396], [0.004, 3.357, 20.436], [4.068, 5.751, 21.512], [-4.061, 5.751, 21.511], [0.004, 5.751, 21.509], [2.028, 7.238, 21.813], [0.005, 1.414, 21.866], [-2.017, 7.239, 21.811], [0.006, 8.456, 22.358], [-2.013, 2.614, 22.399], [2.023, 2.614, 22.398]]}, "structure_relaxed_in_r2scan": {"lattice_angstrom": [[6.077, 5.808, 0.0], [-6.077, 5.808, 0.0], [-1.52, 2.713, 39.076]], "species": ["Ni", "Ni", "Ni", "Ga", "Ga", "Ga", "Ga", "Ga", "Ga", "Ni", "Ni", "Ni", "Ga", "Ga", "Ni", "Ni", "Ga", "Ni", "Ga", "Ga", "Ga", "O", "O", "Ga", "Ga", "O", "O", "O", "O", "O", "O", "Ga", "Ga", "Ga", "Ga", "Ga", "Ga", "O", "O", "O", "O", "O", "O", "O", "O", "Ga", "Ga", "Ga", "Ga", "Ga", "Ga", "Ga", "Ga", "O", "O", "O", "O", "O", "O", "O", "O", "O", "O", "O", "O", "O", "O", "O", "O", "Ga", "Ga", "Ga", "Ga", "Ga", "Ga", "Ga", "Ga", "O", "O", "O", "O", "O", "O", "O", "O", "Ga", "Ga", "Ga", "Ga", "Ga", "Ga", "Ga", "Ga", "O", "O", "O", "O", "O", "O", "O", "O", "O", "O", "O", "O", "O", "O", "O", "O", "Ga", "Ga", "Ga", "Ga", "Ga", "Ga", "Ga", "Ga", "O", "O", "O", "O", "O", "O", "O", "O", "Ga", "Ga", "Ga", "Ga", "Ga", "Ga", "Ga", "Ga", "O", "O", "O", "O", "O", "O", "O", "O", "O", "O", "O", "O", "O", "O", "O", "O", "Ga", "Ga", "Ga", "Ga", "Ga", "Ga", "Ga", "Ga", "O", "O", "O", "O", "O", "O", "O", "O", "Ga", "Ga", "Ga", "Ga", "Ga", "Ga", "O", "O", "O", "O", "O", "O", "Ga", "Ga", "O", "O", "Ga", "Ga", "Ga", "Ni", "Ga", "Ni", "Ni", "Ga", "Ga", "Ni", "Ni", "Ni", "Ga", "Ga", "Ga", "Ga", "Ga", "Ga", "Ni", "Ni", "Ni", "Ga", "Ga", "Ga", "Ni", "Ni", "Ni", "Ga", "Ga", "Ga", "Ga", "Ga", "Ga", "Ni", "Ni", "Ni", "Ga", "Ga", "Ga", "Ni", "Ni", "Ni", "Ga", "Ga", "Ga", "Ga", "Ga", "Ga", "Ni", "Ni", "Ni", "Ga", "Ga", "Ga"], "cartesian_positions_angstrom": [[-0.507, 6.895, -16.133], [3.551, 6.896, -16.133], [-4.554, 6.917, -16.058], [-2.519, 8.34, -15.89], [-0.513, 2.532, -15.89], [1.522, 8.376, -15.802], [-0.472, 4.977, -14.698], [3.516, 4.977, -14.698], [-4.554, 4.982, -14.611], [1.522, 6.424, -14.403], [-2.545, 6.405, -14.375], [-0.488, 0.597, -14.375], [-0.516, 7.553, -13.671], [3.56, 7.553, -13.67], [-2.619, 8.73, -13.506], [-0.413, 2.922, -13.506], [1.522, 1.596, -13.329], [1.522, 8.793, -13.389], [-0.645, 10.149, -13.118], [-2.387, 4.341, -13.118], [1.522, 4.346, -13.104], [-1.745, 4.307, -11.08], [-1.292, 10.114, -11.08], [-0.063, 2.83, -11.026], [-2.973, 8.639, -11.025], [1.521, 1.528, -11.038], [1.521, 4.294, -11.069], [1.52, 7.446, -10.845], [-1.407, 7.456, -10.892], [-1.63, 1.648, -10.892], [1.52, 9.972, -10.84], [2.982, 8.689, -10.636], [0.058, 8.689, -10.635], [-1.534, 5.838, -10.013], [4.574, 5.838, -10.013], [-4.556, 5.799, -9.988], [1.52, 5.815, -9.995], [3.052, 2.93, -9.016], [-0.012, 2.93, -9.017], [-0.013, 5.802, -8.98], [3.053, 5.802, -8.98], [-3.038, 5.867, -8.955], [0.001, 0.059, -8.955], [-3.039, 2.919, -8.758], [0.002, 8.727, -8.758], [1.52, 2.922, -7.973], [-1.452, 2.928, -7.846], [-1.584, 8.737, -7.845], [1.52, 8.751, -7.728], [0.004, 5.722, -7.035], [3.035, 5.722, -7.035], [-3.032, 5.755, -7.024], [-0.005, 11.563, -7.024], [1.52, 4.503, -7.013], [4.544, 4.529, -6.948], [-1.504, 4.529, -6.949], [-4.557, 4.566, -6.903], [-4.557, 7.182, -6.902], [4.578, 7.147, -6.871], [-1.538, 7.147, -6.871], [1.52, 7.116, -6.854], [-3.039, 5.973, -5.033], [0.001, 0.165, -5.033], [0.001, 5.965, -5.042], [3.038, 5.965, -5.042], [-3.038, 8.578, -4.931], [0.0, 2.77, -4.931], [0.0, 8.578, -4.931], [3.038, 8.578, -4.931], [-1.519, 7.369, -4.864], [1.519, 1.561, -4.864], [1.519, 7.369, -4.864], [-1.519, 1.561, -4.864], [-3.038, 4.38, -4.054], [0.0, 10.188, -4.054], [0.0, 4.38, -4.054], [3.038, 4.38, -4.054], [-1.519, 4.423, -3.02], [-4.557, 4.423, -3.02], [1.519, 4.423, -3.02], [4.557, 4.423, -3.02], [-1.519, 7.234, -2.931], [-4.557, 7.234, -2.931], [1.519, 7.234, -2.931], [4.557, 7.234, -2.931], [0.0, 7.276, -1.897], [-3.038, 7.276, -1.897], [3.038, 7.276, -1.897], [0.0, 1.469, -1.897], [-1.519, 4.288, -1.087], [1.519, 10.096, -1.087], [1.519, 4.288, -1.087], [-1.519, 10.096, -1.087], [0.0, 3.079, -1.02], [-3.038, 3.079, -1.02], [3.038, 3.079, -1.02], [0.0, 8.886, -1.02], [0.0, 5.69, -0.913], [-3.038, 5.69, -0.913], [3.038, 5.69, -0.913], [0.0, 11.498, -0.913], [-1.519, 4.504, 0.913], [-4.557, 4.504, 0.913], [1.519, 4.504, 0.913], [4.557, 4.504, 0.913], [-1.519, 7.116, 1.02], [-4.557, 7.116, 1.02], [1.519, 7.116, 1.02], [4.557, 7.116, 1.02], [0.0, 5.907, 1.087], [-3.038, 5.907, 1.087], [3.038, 5.907, 1.087], [0.0, 0.099, 1.087], [-1.519, 2.918, 1.897], [1.519, 8.726, 1.897], [1.519, 2.918, 1.897], [-1.519, 8.726, 1.897], [0.0, 2.961, 2.931], [-3.038, 2.961, 2.931], [3.038, 2.961, 2.931], [0.0, 8.769, 2.931], [0.0, 5.772, 3.02], [-3.038, 5.772, 3.02], [3.038, 5.772, 3.02], [0.0, 11.58, 3.02], [1.519, 5.814, 4.054], [-1.519, 5.814, 4.054], [4.557, 5.814, 4.054], [-4.557, 5.814, 4.054], [0.0, 2.826, 4.864], [3.038, 8.634, 4.864], [-3.038, 8.634, 4.864], [0.0, 8.634, 4.864], [1.519, 1.616, 4.931], [-1.519, 1.616, 4.931], [-1.519, 7.424, 4.931], [1.519, 7.424, 4.931], [1.519, 4.23, 5.042], [-1.519, 4.23, 5.042], [-1.518, 10.029, 5.033], [1.518, 10.03, 5.033], [0.0, 3.078, 6.854], [3.057, 3.048, 6.87], [-3.057, 3.049, 6.87], [-0.0, 8.822, 6.902], [0.0, 11.437, 6.903], [3.024, 5.666, 6.948], [-3.024, 5.666, 6.948], [0.0, 5.693, 7.013], [4.551, 4.44, 7.024], [-4.551, 4.44, 7.024], [1.515, 4.473, 7.035], [-1.515, 4.473, 7.035], [0.0, 1.444, 7.727], [2.972, 7.267, 7.845], [-2.972, 7.267, 7.845], [0.0, 7.274, 7.973], [-4.559, 7.277, 8.758], [4.559, 7.277, 8.757], [-1.519, 10.137, 8.955], [1.519, 10.137, 8.955], [1.533, 4.394, 8.98], [-1.533, 4.394, 8.98], [1.532, 7.266, 9.016], [-1.532, 7.266, 9.017], [0.0, 4.382, 9.995], [0.0, 10.206, 9.988], [3.054, 4.359, 10.013], [-3.054, 4.359, 10.013], [-1.462, 1.508, 10.635], [1.462, 1.508, 10.635], [-0.0, 0.225, 10.839], [3.149, 8.549, 10.891], [-3.15, 8.549, 10.892], [-0.0, 2.751, 10.846], [0.001, 5.904, 11.069], [0.0, 8.669, 11.038], [1.584, 7.367, 11.025], [-1.583, 7.368, 11.026], [3.264, 5.891, 11.08], [-3.264, 5.891, 11.08], [0.002, 5.856, 13.105], [-3.908, 5.861, 13.118], [3.911, 5.861, 13.119], [0.002, 1.411, 13.39], [0.002, 8.607, 13.33], [-1.934, 7.282, 13.506], [1.937, 7.281, 13.506], [2.04, 2.65, 13.671], [-2.036, 2.65, 13.672], [-2.008, 9.606, 14.376], [2.011, 9.606, 14.376], [0.002, 3.78, 14.404], [0.002, 11.03, 14.611], [1.996, 5.227, 14.698], [-1.993, 5.227, 14.699], [0.002, 1.829, 15.802], [-2.033, 7.673, 15.89], [2.037, 7.673, 15.89], [0.002, 9.097, 16.06], [2.031, 3.31, 16.134], [-2.027, 3.31, 16.134], [4.06, 4.536, 16.654], [-4.056, 4.535, 16.654], [0.002, 4.507, 16.686], [2.022, 5.707, 17.255], [0.002, 11.527, 17.225], [-2.017, 5.707, 17.256], [0.002, 7.194, 17.558], [4.062, 7.196, 17.557], [-4.058, 7.196, 17.557], [0.002, 9.57, 18.627], [-2.025, 3.761, 18.664], [2.03, 3.761, 18.664], [4.064, 5.254, 18.969], [-4.06, 5.254, 18.969], [0.002, 5.247, 18.994], [2.035, 6.46, 19.538], [0.002, 0.652, 19.538], [-2.03, 6.46, 19.538], [0.002, 7.673, 20.083], [4.064, 7.665, 20.108], [-4.06, 7.665, 20.108], [-2.025, 9.158, 20.414], [2.03, 9.158, 20.414], [0.002, 3.349, 20.45], [4.062, 5.724, 21.52], [-4.057, 5.724, 21.52], [0.002, 5.725, 21.519], [2.022, 7.212, 21.821], [0.002, 1.392, 21.852], [-2.017, 7.212, 21.821], [0.002, 8.411, 22.391], [-2.016, 2.575, 22.423], [2.021, 2.575, 22.423]]}}, {"contact_face": "(10-11)", "contact_strains_percent": [0.7, -2.7], "area_angstrom2": 70.6, "formula": "Ga109Ni24O96", "electron_barrier_eV": 0.05, "hole_barrier_eV": 4.13, "interface_energy_J_per_m2": 1.71, "k_mesh": [4, 4, 1], "largest_force_eV_per_angstrom": 0.052, "relaxation_settled": true, "thickest_mixed_layer_angstrom": 0.0, "contact_atoms": 69, "contact_atoms_over_3.6_angstrom_from_the_semiconductors": 51, "structure_from_the_learned_potential": {"lattice_angstrom": [[6.077, 5.808, 0.0], [-6.077, 5.808, 0.0], [-0.556, 4.582, 38.031]], "species": ["Ga", "Ga", "Ga", "Ga", "Ga", "Ga", "Ga", "Ga", "Ga", "Ni", "Ni", "Ni", "Ni", "Ni", "Ni", "Ga", "Ga", "Ga", "Ga", "Ga", "Ga", "Ga", "Ga", "Ga", "O", "O", "O", "O", "Ga", "O", "O", "Ga", "O", "O", "Ga", "Ga", "Ga", "Ga", "Ga", "Ga", "O", "O", "O", "O", "O", "O", "O", "O", "Ga", "Ga", "Ga", "Ga", "Ga", "Ga", "Ga", "Ga", "O", "O", "O", "O", "O", "O", "O", "O", "O", "O", "O", "O", "O", "O", "O", "O", "Ga", "Ga", "Ga", "Ga", "Ga", "Ga", "Ga", "Ga", "O", "O", "O", "O", "O", "O", "O", "O", "Ga", "Ga", "Ga", "Ga", "Ga", "Ga", "Ga", "Ga", "O", "O", "O", "O", "O", "O", "O", "O", "O", "O", "O", "O", "O", "O", "O", "O", "Ga", "Ga", "Ga", "Ga", "Ga", "Ga", "Ga", "Ga", "O", "O", "O", "O", "O", "O", "O", "O", "Ga", "Ga", "Ga", "Ga", "Ga", "Ga", "Ga", "Ga", "O", "O", "O", "O", "O", "O", "O", "O", "O", "O", "O", "O", "O", "O", "O", "O", "Ga", "Ga", "Ga", "Ga", "Ga", "Ga", "Ga", "Ga", "O", "O", "O", "O", "O", "O", "O", "O", "Ga", "Ga", "Ga", "Ga", "Ga", "Ga", "Ga", "O", "O", "O", "O", "Ga", "O", "O", "O", "O", "Ga", "Ga", "Ga", "Ga", "Ga", "Ga", "Ga", "Ga", "Ga", "Ni", "Ni", "Ni", "Ni", "Ni", "Ni", "Ga", "Ga", "Ga", "Ga", "Ga", "Ga", "Ga", "Ga", "Ga", "Ni", "Ni", "Ni", "Ni", "Ni", "Ni", "Ga", "Ga", "Ga", "Ga", "Ga", "Ga", "Ga", "Ga", "Ga", "Ni", "Ni", "Ni", "Ni", "Ni", "Ni"], "cartesian_positions_angstrom": [[-3.002, 6.78, -16.282], [3.074, 4.845, -16.238], [1.036, 6.81, -16.227], [-0.971, 1.008, -16.223], [-0.988, 4.771, -16.135], [-5.016, 4.783, -16.143], [1.059, 2.728, -16.127], [3.068, 8.507, -16.117], [-0.99, 8.536, -16.124], [1.034, 4.947, -14.724], [5.12, 4.953, -14.725], [-3.006, 4.98, -14.644], [-0.931, 6.6, -14.559], [-5.072, 6.608, -14.556], [3.071, 6.578, -14.544], [3.082, 4.33, -13.578], [-2.996, 7.225, -13.556], [0.82, 2.909, -13.556], [-0.736, 8.715, -13.558], [-3.024, 2.876, -13.514], [-1.058, 4.63, -13.186], [1.114, 10.464, -13.177], [-1.048, 1.084, -13.171], [1.106, 6.862, -13.162], [1.221, 7.213, -11.21], [-1.202, 1.416, -11.21], [1.347, 10.195, -11.132], [-1.327, 4.376, -11.128], [-3.036, 3.082, -11.045], [-1.63, 7.452, -10.951], [1.619, 1.653, -10.939], [-0.116, 8.708, -10.878], [-1.602, 10.011, -10.925], [1.589, 4.196, -10.914], [0.109, 2.902, -10.836], [3.035, 2.932, -10.63], [4.58, 5.805, -10.022], [1.503, 5.802, -10.016], [-4.572, 5.886, -9.998], [-1.498, 5.883, -10.002], [-3.037, 2.922, -9.116], [3.043, 5.956, -9.035], [-3.034, 5.774, -9.015], [-0.001, 0.052, -8.97], [0.004, 5.862, -8.969], [0.01, 8.704, -8.958], [-0.012, 2.896, -8.929], [3.038, 2.889, -8.763], [1.554, 8.727, -7.937], [-1.562, 2.92, -7.921], [-1.47, 8.735, -7.807], [1.477, 2.928, -7.794], [3.04, 5.772, -7.048], [-3.038, 5.726, -7.037], [0.008, 11.547, -7.029], [-0.008, 5.744, -7.028], [-4.543, 4.508, -7.034], [-1.533, 4.512, -7.026], [4.564, 4.558, -7.004], [1.515, 4.562, -7.001], [1.541, 7.173, -6.927], [4.535, 7.17, -6.922], [-1.502, 7.132, -6.891], [-4.57, 7.128, -6.889], [-3.038, 5.956, -5.075], [-0.004, 0.151, -5.073], [0.006, 5.96, -5.072], [3.038, 5.962, -5.072], [-3.038, 8.578, -4.931], [0.0, 2.77, -4.931], [0.0, 8.578, -4.931], [3.038, 8.578, -4.931], [-1.519, 7.369, -4.864], [1.519, 1.561, -4.864], [1.519, 7.369, -4.864], [-1.519, 1.561, -4.864], [-3.038, 4.38, -4.054], [0.0, 10.188, -4.054], [0.0, 4.38, -4.054], [3.038, 4.38, -4.054], [-1.519, 4.423, -3.02], [-4.557, 4.423, -3.02], [1.519, 4.423, -3.02], [4.557, 4.423, -3.02], [-1.519, 7.234, -2.931], [-4.557, 7.234, -2.931], [1.519, 7.234, -2.931], [4.557, 7.234, -2.931], [0.0, 7.276, -1.897], [-3.038, 7.276, -1.897], [3.038, 7.276, -1.897], [0.0, 1.469, -1.897], [-1.519, 4.288, -1.087], [1.519, 10.096, -1.087], [1.519, 4.288, -1.087], [-1.519, 10.096, -1.087], [0.0, 3.079, -1.02], [-3.038, 3.079, -1.02], [3.038, 3.079, -1.02], [0.0, 8.886, -1.02], [0.0, 5.69, -0.913], [-3.038, 5.69, -0.913], [3.038, 5.69, -0.913], [0.0, 11.498, -0.913], [-1.519, 4.504, 0.913], [-4.557, 4.504, 0.913], [1.519, 4.504, 0.913], [4.557, 4.504, 0.913], [-1.519, 7.116, 1.02], [-4.557, 7.116, 1.02], [1.519, 7.116, 1.02], [4.557, 7.116, 1.02], [0.0, 5.907, 1.087], [-3.038, 5.907, 1.087], [3.038, 5.907, 1.087], [0.0, 0.099, 1.087], [-1.519, 2.918, 1.897], [1.519, 8.726, 1.897], [1.519, 2.918, 1.897], [-1.519, 8.726, 1.897], [0.0, 2.961, 2.931], [-3.038, 2.961, 2.931], [3.038, 2.961, 2.931], [0.0, 8.769, 2.931], [0.0, 5.772, 3.02], [-3.038, 5.772, 3.02], [3.038, 5.772, 3.02], [0.0, 11.58, 3.02], [1.519, 5.814, 4.054], [-1.519, 5.814, 4.054], [4.557, 5.814, 4.054], [-4.557, 5.814, 4.054], [0.0, 2.826, 4.864], [3.038, 8.634, 4.864], [-3.038, 8.634, 4.864], [0.0, 8.634, 4.864], [1.519, 1.616, 4.931], [-1.519, 1.616, 4.931], [-1.519, 7.424, 4.931], [1.519, 7.424, 4.931], [1.515, 4.235, 5.074], [-1.519, 4.232, 5.074], [-1.519, 10.046, 5.075], [1.524, 10.043, 5.074], [0.013, 8.873, 6.89], [3.024, 3.065, 6.891], [-0.022, 3.023, 6.925], [-3.015, 3.024, 6.924], [-3.044, 5.634, 7.005], [0.004, 5.633, 7.006], [-0.016, 11.491, 7.033], [3.053, 5.682, 7.032], [-4.567, 4.454, 7.03], [1.526, 4.454, 7.03], [4.556, 4.467, 7.038], [-1.521, 4.424, 7.049], [0.043, 7.268, 7.799], [-3.08, 7.268, 7.801], [-0.038, 1.467, 7.927], [3.081, 7.276, 7.925], [-1.519, 7.304, 8.767], [1.532, 7.297, 8.932], [1.509, 1.487, 8.938], [1.52, 10.138, 8.972], [1.517, 4.327, 8.972], [4.556, 4.42, 9.021], [-1.522, 4.237, 9.037], [4.559, 7.276, 9.115], [0.018, 10.12, 10.007], [3.019, 4.314, 10.008], [0.018, 4.39, 10.019], [-3.059, 4.391, 10.023], [-1.518, 7.263, 10.636], [1.41, 7.289, 10.838], [-4.446, 7.29, 10.847], [-0.072, 5.994, 10.919], [-2.961, 5.994, 10.927], [-0.098, 8.542, 10.944], [-2.938, 8.544, 10.947], [4.564, 7.146, 11.044], [2.839, 5.816, 11.136], [-5.884, 5.816, 11.135], [0.289, 2.958, 11.199], [2.735, 8.771, 11.204], [0.431, 3.302, 13.165], [2.583, 9.105, 13.167], [2.59, 5.549, 13.178], [-5.655, 5.544, 13.181], [-1.534, 1.5, 13.513], [0.728, 7.278, 13.562], [-3.807, 7.28, 13.57], [-1.538, 8.761, 13.554], [-1.538, 5.866, 13.586], [-1.53, 3.609, 14.54], [0.536, 9.388, 14.556], [2.475, 3.583, 14.559], [4.544, 5.202, 14.636], [0.51, 5.232, 14.716], [-3.577, 5.231, 14.718], [0.479, 7.459, 16.129], [-3.544, 7.461, 16.131], [-1.53, 1.681, 16.118], [2.531, 5.416, 16.13], [-5.593, 5.407, 16.138], [2.509, 9.181, 16.221], [0.503, 3.377, 16.226], [-1.53, 5.341, 16.237], [-1.533, 9.216, 16.281], [4.544, 5.528, 17.478], [-3.574, 5.513, 17.506], [0.515, 5.514, 17.507], [-1.532, 7.281, 17.672], [2.526, 7.276, 17.661], [0.489, 1.467, 17.658], [-1.533, 9.446, 18.974], [-3.561, 3.62, 18.946], [0.495, 3.618, 18.955], [-3.561, 7.386, 19.013], [0.495, 7.385, 19.015], [-1.529, 1.576, 19.017], [0.489, 11.15, 19.074], [-1.531, 5.34, 19.084], [2.518, 5.322, 19.056], [0.498, 1.687, 20.37], [-1.538, 7.494, 20.366], [2.521, 7.489, 20.358], [0.474, 9.258, 20.522], [-1.515, 3.45, 20.524], [2.52, 3.436, 20.549]]}, "structure_relaxed_in_r2scan": {"lattice_angstrom": [[6.077, 5.808, 0.0], [-6.077, 5.808, 0.0], [-0.543, 4.539, 38.094]], "species": ["Ga", "Ga", "Ga", "Ga", "Ga", "Ga", "Ga", "Ga", "Ga", "Ni", "Ni", "Ni", "Ni", "Ni", "Ni", "Ga", "Ga", "Ga", "Ga", "Ga", "Ga", "Ga", "Ga", "Ga", "O", "O", "O", "O", "Ga", "O", "O", "Ga", "O", "O", "Ga", "Ga", "Ga", "Ga", "Ga", "Ga", "O", "O", "O", "O", "O", "O", "O", "O", "Ga", "Ga", "Ga", "Ga", "Ga", "Ga", "Ga", "Ga", "O", "O", "O", "O", "O", "O", "O", "O", "O", "O", "O", "O", "O", "O", "O", "O", "Ga", "Ga", "Ga", "Ga", "Ga", "Ga", "Ga", "Ga", "O", "O", "O", "O", "O", "O", "O", "O", "Ga", "Ga", "Ga", "Ga", "Ga", "Ga", "Ga", "Ga", "O", "O", "O", "O", "O", "O", "O", "O", "O", "O", "O", "O", "O", "O", "O", "O", "Ga", "Ga", "Ga", "Ga", "Ga", "Ga", "Ga", "Ga", "O", "O", "O", "O", "O", "O", "O", "O", "Ga", "Ga", "Ga", "Ga", "Ga", "Ga", "Ga", "Ga", "O", "O", "O", "O", "O", "O", "O", "O", "O", "O", "O", "O", "O", "O", "O", "O", "Ga", "Ga", "Ga", "Ga", "Ga", "Ga", "Ga", "Ga", "O", "O", "O", "O", "O", "O", "O", "O", "Ga", "Ga", "Ga", "Ga", "Ga", "Ga", "Ga", "O", "O", "O", "O", "Ga", "O", "O", "O", "O", "Ga", "Ga", "Ga", "Ga", "Ga", "Ga", "Ga", "Ga", "Ga", "Ni", "Ni", "Ni", "Ni", "Ni", "Ni", "Ga", "Ga", "Ga", "Ga", "Ga", "Ga", "Ga", "Ga", "Ga", "Ni", "Ni", "Ni", "Ni", "Ni", "Ni", "Ga", "Ga", "Ga", "Ga", "Ga", "Ga", "Ga", "Ga", "Ga", "Ni", "Ni", "Ni", "Ni", "Ni", "Ni"], "cartesian_positions_angstrom": [[-3.01, 6.797, -16.298], [3.065, 4.868, -16.244], [1.042, 6.83, -16.243], [-0.99, 1.022, -16.244], [-0.985, 4.803, -16.193], [-5.039, 4.807, -16.19], [1.04, 2.734, -16.163], [3.067, 8.527, -16.145], [-0.985, 8.546, -16.16], [1.028, 4.935, -14.771], [5.106, 4.939, -14.771], [-3.013, 4.942, -14.741], [-0.937, 6.615, -14.6], [-5.079, 6.616, -14.589], [3.062, 6.611, -14.577], [3.072, 4.386, -13.566], [-3.004, 7.165, -13.555], [0.907, 2.904, -13.534], [-0.838, 8.713, -13.535], [-3.018, 2.874, -13.459], [-1.028, 4.554, -13.345], [1.079, 10.376, -13.321], [-1.03, 1.104, -13.218], [1.08, 6.896, -13.215], [1.151, 7.187, -11.215], [-1.135, 1.387, -11.21], [1.351, 10.167, -11.07], [-1.336, 4.342, -11.046], [-3.03, 3.169, -11.036], [-1.625, 7.457, -10.886], [1.62, 1.658, -10.879], [-0.1, 8.704, -10.849], [-1.589, 10.0, -10.868], [1.583, 4.189, -10.862], [0.099, 2.9, -10.812], [3.038, 2.932, -10.621], [4.586, 5.816, -10.02], [1.496, 5.815, -10.017], [-4.58, 5.877, -9.985], [-1.491, 5.874, -9.982], [-3.036, 2.922, -9.065], [3.041, 5.954, -9.015], [-3.037, 5.784, -8.977], [-0.006, 0.051, -8.931], [0.011, 5.862, -8.929], [0.016, 8.7, -8.91], [-0.013, 2.89, -8.886], [3.04, 2.904, -8.736], [1.56, 8.732, -7.917], [-1.563, 2.926, -7.906], [-1.47, 8.74, -7.8], [1.48, 2.932, -7.789], [3.04, 5.766, -7.053], [-3.038, 5.724, -7.036], [0.008, 11.544, -7.023], [-0.005, 5.739, -7.021], [-4.545, 4.507, -6.98], [-1.531, 4.51, -6.976], [4.563, 4.552, -6.953], [1.518, 4.555, -6.949], [1.543, 7.172, -6.886], [4.534, 7.17, -6.883], [-1.505, 7.134, -6.857], [-4.568, 7.131, -6.854], [-3.037, 5.963, -5.042], [-0.003, 0.159, -5.038], [0.004, 5.967, -5.037], [3.039, 5.969, -5.039], [-3.038, 8.578, -4.931], [0.0, 2.77, -4.931], [0.0, 8.578, -4.931], [3.038, 8.578, -4.931], [-1.519, 7.369, -4.864], [1.519, 1.561, -4.864], [1.519, 7.369, -4.864], [-1.519, 1.561, -4.864], [-3.038, 4.38, -4.054], [0.0, 10.188, -4.054], [0.0, 4.38, -4.054], [3.038, 4.38, -4.054], [-1.519, 4.423, -3.02], [-4.557, 4.423, -3.02], [1.519, 4.423, -3.02], [4.557, 4.423, -3.02], [-1.519, 7.234, -2.931], [-4.557, 7.234, -2.931], [1.519, 7.234, -2.931], [4.557, 7.234, -2.931], [0.0, 7.276, -1.897], [-3.038, 7.276, -1.897], [3.038, 7.276, -1.897], [0.0, 1.469, -1.897], [-1.519, 4.288, -1.087], [1.519, 10.096, -1.087], [1.519, 4.288, -1.087], [-1.519, 10.096, -1.087], [0.0, 3.079, -1.02], [-3.038, 3.079, -1.02], [3.038, 3.079, -1.02], [0.0, 8.886, -1.02], [0.0, 5.69, -0.913], [-3.038, 5.69, -0.913], [3.038, 5.69, -0.913], [0.0, 11.498, -0.913], [-1.519, 4.504, 0.913], [-4.557, 4.504, 0.913], [1.519, 4.504, 0.913], [4.557, 4.504, 0.913], [-1.519, 7.116, 1.02], [-4.557, 7.116, 1.02], [1.519, 7.116, 1.02], [4.557, 7.116, 1.02], [0.0, 5.907, 1.087], [-3.038, 5.907, 1.087], [3.038, 5.907, 1.087], [0.0, 0.099, 1.087], [-1.519, 2.918, 1.897], [1.519, 8.726, 1.897], [1.519, 2.918, 1.897], [-1.519, 8.726, 1.897], [0.0, 2.961, 2.931], [-3.038, 2.961, 2.931], [3.038, 2.961, 2.931], [0.0, 8.769, 2.931], [0.0, 5.772, 3.02], [-3.038, 5.772, 3.02], [3.038, 5.772, 3.02], [0.0, 11.58, 3.02], [1.519, 5.814, 4.054], [-1.519, 5.814, 4.054], [4.557, 5.814, 4.054], [-4.557, 5.814, 4.054], [0.0, 2.826, 4.864], [3.038, 8.634, 4.864], [-3.038, 8.634, 4.864], [0.0, 8.634, 4.864], [1.519, 1.616, 4.931], [-1.519, 1.616, 4.931], [-1.519, 7.424, 4.931], [1.519, 7.424, 4.931], [1.515, 4.227, 5.037], [-1.519, 4.226, 5.039], [-1.52, 10.039, 5.042], [1.522, 10.036, 5.037], [0.011, 8.872, 6.854], [3.025, 3.062, 6.855], [-0.024, 3.024, 6.884], [-3.014, 3.025, 6.883], [-3.043, 5.643, 6.951], [0.002, 5.641, 6.948], [-0.013, 11.496, 6.978], [3.051, 5.686, 6.974], [-4.565, 4.459, 7.021], [1.525, 4.457, 7.02], [4.557, 4.471, 7.035], [-1.52, 4.43, 7.052], [0.042, 7.263, 7.79], [-3.086, 7.264, 7.797], [-0.041, 1.463, 7.913], [3.081, 7.27, 7.907], [-1.52, 7.292, 8.734], [1.533, 7.304, 8.89], [1.504, 1.496, 8.904], [1.525, 10.144, 8.929], [1.51, 4.335, 8.928], [4.556, 4.413, 8.976], [-1.521, 4.241, 9.012], [4.556, 7.273, 9.063], [0.024, 10.128, 9.983], [3.011, 4.321, 9.982], [0.024, 4.381, 10.014], [-3.065, 4.38, 10.015], [-1.52, 7.263, 10.619], [1.419, 7.298, 10.819], [-4.457, 7.298, 10.84], [-0.065, 6.006, 10.86], [-2.969, 6.003, 10.864], [-0.102, 8.539, 10.877], [-2.934, 8.544, 10.882], [4.553, 7.034, 11.034], [2.856, 5.847, 11.056], [-5.903, 5.838, 11.067], [0.368, 3.005, 11.208], [2.662, 8.808, 11.205], [0.452, 3.295, 13.21], [2.564, 9.094, 13.213], [2.563, 5.636, 13.323], [-5.624, 5.63, 13.313], [-1.53, 1.515, 13.456], [0.633, 7.293, 13.528], [-3.703, 7.292, 13.528], [-1.536, 8.837, 13.546], [-1.535, 5.812, 13.559], [-1.529, 3.588, 14.57], [0.536, 9.39, 14.583], [2.472, 3.582, 14.589], [4.546, 5.254, 14.73], [0.508, 5.261, 14.759], [-3.572, 5.259, 14.762], [0.494, 7.464, 16.153], [-3.556, 7.461, 16.152], [-1.532, 1.673, 16.138], [2.52, 5.396, 16.18], [-5.581, 5.391, 16.181], [2.524, 9.178, 16.236], [0.493, 3.37, 16.234], [-1.53, 5.331, 16.235], [-1.531, 9.21, 16.288], [4.545, 5.512, 17.5], [-3.558, 5.501, 17.534], [0.5, 5.499, 17.536], [-1.531, 7.271, 17.683], [2.521, 7.27, 17.699], [0.495, 1.462, 17.688], [-1.523, 9.428, 19.002], [-3.557, 3.607, 18.978], [0.488, 3.604, 18.991], [-3.557, 7.374, 19.04], [0.495, 7.37, 19.042], [-1.529, 1.557, 19.044], [0.502, 11.134, 19.093], [-1.529, 5.324, 19.106], [2.514, 5.311, 19.082], [0.496, 1.66, 20.395], [-1.53, 7.468, 20.384], [2.522, 7.467, 20.401], [0.492, 9.24, 20.547], [-1.528, 3.43, 20.55], [2.521, 3.418, 20.584]]}}, {"contact_face": "(01-11)", "contact_strains_percent": [1.8, -3.7], "area_angstrom2": 70.6, "formula": "Ga109Ni30O96", "electron_barrier_eV": 0.32, "hole_barrier_eV": 3.86, "interface_energy_J_per_m2": 1.72, "k_mesh": [4, 4, 1], "largest_force_eV_per_angstrom": 0.046, "relaxation_settled": true, "thickest_mixed_layer_angstrom": 0.0, "contact_atoms": 75, "contact_atoms_over_3.6_angstrom_from_the_semiconductors": 57, "structure_from_the_learned_potential": {"lattice_angstrom": [[6.077, 5.808, 0.0], [-6.077, 5.808, 0.0], [3.402, -2.327, 39.225]], "species": ["Ni", "Ni", "Ni", "Ga", "Ga", "Ga", "Ga", "Ga", "Ga", "Ni", "Ni", "Ni", "Ga", "Ga", "Ni", "Ni", "Ni", "Ga", "Ga", "Ga", "Ga", "Ga", "O", "O", "O", "O", "O", "O", "O", "O", "Ga", "Ga", "Ga", "Ga", "Ga", "Ga", "Ga", "O", "O", "O", "O", "O", "O", "O", "O", "Ga", "Ga", "Ga", "Ga", "Ga", "Ga", "Ga", "Ga", "O", "O", "O", "O", "O", "O", "O", "O", "O", "O", "O", "O", "O", "O", "O", "O", "Ga", "Ga", "Ga", "Ga", "Ga", "Ga", "Ga", "Ga", "O", "O", "O", "O", "O", "O", "O", "O", "Ga", "Ga", "Ga", "Ga", "Ga", "Ga", "Ga", "Ga", "O", "O", "O", "O", "O", "O", "O", "O", "O", "O", "O", "O", "O", "O", "O", "O", "Ga", "Ga", "Ga", "Ga", "Ga", "Ga", "Ga", "Ga", "O", "O", "O", "O", "O", "O", "O", "O", "Ga", "Ga", "Ga", "Ga", "Ga", "Ga", "Ga", "Ga", "O", "O", "O", "O", "O", "O", "O", "O", "O", "O", "O", "O", "O", "O", "O", "O", "Ga", "Ga", "Ga", "Ga", "Ga", "Ga", "Ga", "Ga", "O", "O", "O", "O", "O", "O", "O", "O", "Ga", "Ga", "Ga", "Ga", "Ga", "Ga", "Ga", "O", "O", "O", "O", "O", "O", "O", "O", "Ga", "Ga", "Ga", "Ga", "Ni", "Ni", "Ni", "Ga", "Ga", "Ga", "Ni", "Ni", "Ni", "Ga", "Ga", "Ga", "Ga", "Ga", "Ga", "Ni", "Ni", "Ni", "Ga", "Ga", "Ga", "Ni", "Ni", "Ni", "Ga", "Ga", "Ga", "Ga", "Ga", "Ga", "Ni", "Ni", "Ni", "Ga", "Ga", "Ga", "Ni", "Ni", "Ni", "Ga", "Ga", "Ga", "Ga", "Ga", "Ga", "Ni", "Ni", "Ni", "Ga", "Ga", "Ga"], "cartesian_positions_angstrom": [[0.929, 3.358, -16.251], [-5.141, 5.284, -16.235], [0.918, 7.224, -16.214], [2.418, 5.303, -15.976], [2.449, 9.147, -15.914], [-3.593, 7.215, -15.856], [-1.067, 3.318, -14.844], [5.032, 5.347, -14.844], [-1.068, 7.191, -14.721], [0.497, 1.418, -14.462], [0.461, 5.316, -14.411], [0.46, 9.122, -14.412], [1.69, 3.38, -13.828], [-4.371, 5.245, -13.768], [2.928, 5.428, -13.681], [-3.142, 3.19, -13.566], [-3.083, 7.222, -13.421], [-1.739, 9.298, -13.308], [1.418, 7.209, -13.217], [-1.678, 5.106, -13.107], [4.442, 7.221, -13.117], [-3.119, 3.12, -11.123], [-1.273, 1.564, -11.151], [1.295, 7.357, -11.138], [-1.539, 9.99, -11.049], [-1.373, 4.365, -11.098], [1.544, 4.169, -10.957], [1.569, 1.635, -10.971], [-1.546, 7.477, -10.94], [1.376, 10.045, -10.896], [3.021, 2.888, -10.69], [0.077, 2.926, -10.736], [-0.047, 8.731, -10.694], [4.58, 5.821, -10.097], [1.508, 5.812, -10.082], [-4.572, 5.854, -10.004], [-1.492, 5.885, -9.982], [3.052, 5.889, -9.094], [-3.026, 2.899, -9.111], [-0.032, 0.065, -9.003], [-3.032, 5.846, -9.008], [0.034, 5.858, -8.989], [-0.002, 2.907, -8.873], [-0.022, 8.694, -8.831], [3.042, 2.918, -8.808], [1.583, 8.735, -7.926], [-1.579, 2.922, -7.916], [1.503, 2.939, -7.786], [-1.518, 8.745, -7.754], [3.039, 5.786, -7.058], [-0.001, 11.557, -7.044], [0.002, 5.745, -7.036], [-3.038, 5.735, -7.034], [-4.545, 4.531, -7.048], [-1.53, 4.525, -7.038], [1.53, 4.568, -6.991], [4.547, 4.573, -6.977], [1.554, 7.168, -6.927], [4.532, 7.167, -6.922], [-4.566, 7.136, -6.892], [-1.518, 7.127, -6.878], [-3.042, 5.957, -5.069], [0.0, 0.152, -5.077], [0.006, 5.96, -5.076], [3.038, 5.967, -5.065], [-3.038, 8.578, -4.931], [0.0, 2.77, -4.931], [0.0, 8.578, -4.931], [3.038, 8.578, -4.931], [-1.519, 7.369, -4.864], [1.519, 1.561, -4.864], [1.519, 7.369, -4.864], [-1.519, 1.561, -4.864], [-3.038, 4.38, -4.054], [0.0, 10.188, -4.054], [0.0, 4.38, -4.054], [3.038, 4.38, -4.054], [-1.519, 4.423, -3.02], [-4.557, 4.423, -3.02], [1.519, 4.423, -3.02], [4.557, 4.423, -3.02], [-1.519, 7.234, -2.931], [-4.557, 7.234, -2.931], [1.519, 7.234, -2.931], [4.557, 7.234, -2.931], [0.0, 7.276, -1.897], [-3.038, 7.276, -1.897], [3.038, 7.276, -1.897], [0.0, 1.469, -1.897], [-1.519, 4.288, -1.087], [1.519, 10.096, -1.087], [1.519, 4.288, -1.087], [-1.519, 10.096, -1.087], [0.0, 3.079, -1.02], [-3.038, 3.079, -1.02], [3.038, 3.079, -1.02], [0.0, 8.886, -1.02], [0.0, 5.69, -0.913], [-3.038, 5.69, -0.913], [3.038, 5.69, -0.913], [0.0, 11.498, -0.913], [-1.519, 4.504, 0.913], [-4.557, 4.504, 0.913], [1.519, 4.504, 0.913], [4.557, 4.504, 0.913], [-1.519, 7.116, 1.02], [-4.557, 7.116, 1.02], [1.519, 7.116, 1.02], [4.557, 7.116, 1.02], [0.0, 5.907, 1.087], [-3.038, 5.907, 1.087], [3.038, 5.907, 1.087], [0.0, 0.099, 1.087], [-1.519, 2.918, 1.897], [1.519, 8.726, 1.897], [1.519, 2.918, 1.897], [-1.519, 8.726, 1.897], [0.0, 2.961, 2.931], [-3.038, 2.961, 2.931], [3.038, 2.961, 2.931], [0.0, 8.769, 2.931], [0.0, 5.772, 3.02], [-3.038, 5.772, 3.02], [3.038, 5.772, 3.02], [0.0, 11.58, 3.02], [1.519, 5.814, 4.054], [-1.519, 5.814, 4.054], [4.557, 5.814, 4.054], [-4.557, 5.814, 4.054], [0.0, 2.826, 4.864], [3.038, 8.634, 4.864], [-3.038, 8.634, 4.864], [0.0, 8.634, 4.864], [1.519, 1.616, 4.931], [-1.519, 1.616, 4.931], [-1.519, 7.424, 4.931], [1.519, 7.424, 4.931], [1.521, 4.228, 5.066], [-1.518, 4.235, 5.078], [-1.524, 10.043, 5.076], [1.523, 10.046, 5.069], [-0.001, 8.875, 6.878], [-3.029, 3.058, 6.892], [0.026, 3.026, 6.922], [3.003, 3.027, 6.927], [0.01, 5.622, 6.979], [3.027, 5.626, 6.994], [0.01, 11.477, 7.038], [-3.051, 5.662, 7.051], [-1.519, 4.446, 7.044], [4.555, 4.451, 7.035], [1.517, 4.409, 7.058], [-4.559, 4.46, 7.033], [0.0, 7.259, 7.757], [3.054, 7.257, 7.789], [0.06, 1.464, 7.916], [-3.101, 7.268, 7.924], [1.516, 7.273, 8.812], [-1.497, 7.305, 8.832], [-1.518, 1.476, 8.875], [-1.485, 4.32, 9.004], [-1.552, 10.142, 8.988], [1.506, 4.304, 9.095], [1.516, 10.152, 9.005], [-4.569, 7.295, 9.109], [-3.022, 4.34, 10.005], [-0.021, 4.373, 10.099], [3.05, 4.383, 10.082], [-0.024, 10.116, 9.98], [1.537, 7.309, 10.695], [-1.476, 7.271, 10.694], [4.479, 7.268, 10.739], [0.02, 6.012, 11.054], [3.014, 6.024, 10.961], [-2.898, 5.956, 10.898], [0.023, 8.524, 10.936], [2.988, 8.56, 10.974], [-2.817, 8.643, 11.134], [5.938, 5.828, 11.095], [-0.245, 2.819, 11.149], [-4.481, 7.072, 11.117], [0.171, 10.887, 13.106], [0.121, 2.965, 13.11], [0.226, 6.685, 13.291], [-4.443, 7.0, 13.558], [1.576, 8.767, 13.408], [1.643, 4.751, 13.672], [3.155, 2.977, 13.206], [-3.218, 4.94, 13.766], [2.873, 6.802, 13.827], [4.111, 4.868, 14.407], [-2.007, 2.962, 14.457], [-1.969, 6.875, 14.401], [-0.438, 8.796, 14.715], [-0.461, 4.836, 14.842], [-0.442, 1.059, 14.837], [-3.953, 6.848, 15.907], [2.084, 8.777, 15.848], [2.151, 4.881, 15.966], [-2.422, 8.771, 16.213], [-2.442, 4.902, 16.228], [3.641, 6.827, 16.245], [-1.179, 2.96, 16.778], [-1.141, 6.834, 16.729], [4.952, 4.897, 16.728], [0.128, 4.888, 17.317], [0.139, 8.77, 17.284], [0.121, 1.034, 17.327], [1.686, 6.843, 17.66], [-4.39, 4.905, 17.653], [1.692, 2.948, 17.672], [4.17, 6.822, 18.717], [-1.905, 4.903, 18.706], [-1.898, 8.774, 18.692], [-0.334, 2.964, 19.07], [-0.333, 6.837, 19.049], [-0.337, 10.7, 19.057], [0.943, 4.899, 19.622], [0.95, 8.767, 19.601], [0.947, 1.025, 19.612], [2.231, 6.83, 20.17], [-3.846, 4.895, 20.149], [2.235, 2.968, 20.163], [-2.276, 2.956, 20.514], [-2.274, 6.844, 20.502], [3.794, 4.892, 20.527], [0.21, 2.953, 21.565], [0.211, 6.822, 21.558], [0.204, 10.72, 21.548], [1.759, 4.896, 21.934], [1.769, 8.778, 21.902], [-4.299, 6.826, 21.892], [3.032, 6.832, 22.493], [-3.008, 4.897, 22.446], [3.02, 2.962, 22.495]]}, "structure_relaxed_in_r2scan": {"lattice_angstrom": [[6.077, 5.808, 0.0], [-6.077, 5.808, 0.0], [3.359, -2.299, 39.207]], "species": ["Ni", "Ni", "Ni", "Ga", "Ga", "Ga", "Ga", "Ga", "Ga", "Ni", "Ni", "Ni", "Ga", "Ga", "Ni", "Ni", "Ni", "Ga", "Ga", "Ga", "Ga", "Ga", "O", "O", "O", "O", "O", "O", "O", "O", "Ga", "Ga", "Ga", "Ga", "Ga", "Ga", "Ga", "O", "O", "O", "O", "O", "O", "O", "O", "Ga", "Ga", "Ga", "Ga", "Ga", "Ga", "Ga", "Ga", "O", "O", "O", "O", "O", "O", "O", "O", "O", "O", "O", "O", "O", "O", "O", "O", "Ga", "Ga", "Ga", "Ga", "Ga", "Ga", "Ga", "Ga", "O", "O", "O", "O", "O", "O", "O", "O", "Ga", "Ga", "Ga", "Ga", "Ga", "Ga", "Ga", "Ga", "O", "O", "O", "O", "O", "O", "O", "O", "O", "O", "O", "O", "O", "O", "O", "O", "Ga", "Ga", "Ga", "Ga", "Ga", "Ga", "Ga", "Ga", "O", "O", "O", "O", "O", "O", "O", "O", "Ga", "Ga", "Ga", "Ga", "Ga", "Ga", "Ga", "Ga", "O", "O", "O", "O", "O", "O", "O", "O", "O", "O", "O", "O", "O", "O", "O", "O", "Ga", "Ga", "Ga", "Ga", "Ga", "Ga", "Ga", "Ga", "O", "O", "O", "O", "O", "O", "O", "O", "Ga", "Ga", "Ga", "Ga", "Ga", "Ga", "Ga", "O", "O", "O", "O", "O", "O", "O", "O", "Ga", "Ga", "Ga", "Ga", "Ni", "Ni", "Ni", "Ga", "Ga", "Ga", "Ni", "Ni", "Ni", "Ga", "Ga", "Ga", "Ga", "Ga", "Ga", "Ni", "Ni", "Ni", "Ga", "Ga", "Ga", "Ni", "Ni", "Ni", "Ga", "Ga", "Ga", "Ga", "Ga", "Ga", "Ni", "Ni", "Ni", "Ga", "Ga", "Ga", "Ni", "Ni", "Ni", "Ga", "Ga", "Ga", "Ga", "Ga", "Ga", "Ni", "Ni", "Ni", "Ga", "Ga", "Ga"], "cartesian_positions_angstrom": [[0.932, 3.331, -16.235], [-5.15, 5.268, -16.217], [0.925, 7.212, -16.218], [2.437, 5.284, -15.955], [2.457, 9.133, -15.905], [-3.598, 7.201, -15.876], [-1.058, 3.305, -14.818], [5.043, 5.329, -14.798], [-1.044, 7.163, -14.747], [0.486, 1.401, -14.461], [0.471, 5.292, -14.44], [0.468, 9.104, -14.44], [1.629, 3.352, -13.754], [-4.437, 5.241, -13.708], [2.929, 5.353, -13.657], [-3.145, 3.237, -13.537], [-3.104, 7.2, -13.507], [-1.754, 9.214, -13.38], [1.47, 7.198, -13.34], [-1.703, 5.149, -13.187], [4.418, 7.213, -13.136], [-3.127, 3.089, -11.108], [-1.314, 1.573, -11.126], [1.348, 7.404, -11.086], [-1.534, 9.993, -10.973], [-1.385, 4.318, -11.044], [1.545, 4.182, -10.899], [1.548, 1.66, -10.875], [-1.532, 7.477, -10.881], [1.383, 10.052, -10.868], [3.028, 2.896, -10.692], [0.064, 2.937, -10.715], [-0.041, 8.735, -10.685], [4.576, 5.828, -10.073], [1.512, 5.839, -10.07], [-4.574, 5.856, -9.983], [-1.492, 5.862, -9.981], [3.05, 5.892, -9.042], [-3.03, 2.904, -9.038], [-0.034, 0.066, -8.96], [-3.028, 5.838, -8.974], [0.032, 5.86, -8.958], [-0.013, 2.914, -8.832], [-0.015, 8.708, -8.8], [3.042, 2.926, -8.784], [1.576, 8.743, -7.901], [-1.578, 2.931, -7.886], [1.503, 2.944, -7.79], [-1.518, 8.75, -7.758], [3.037, 5.778, -7.06], [-0.003, 11.554, -7.036], [0.002, 5.744, -7.035], [-3.038, 5.738, -7.032], [-4.546, 4.532, -6.988], [-1.529, 4.528, -6.976], [1.527, 4.561, -6.943], [4.547, 4.566, -6.929], [1.548, 7.167, -6.886], [4.532, 7.167, -6.879], [-4.564, 7.142, -6.86], [-1.519, 7.134, -6.848], [-3.042, 5.967, -5.035], [0.001, 0.16, -5.04], [0.004, 5.968, -5.041], [3.036, 5.974, -5.03], [-3.038, 8.578, -4.931], [0.0, 2.77, -4.931], [0.0, 8.578, -4.931], [3.038, 8.578, -4.931], [-1.519, 7.369, -4.864], [1.519, 1.561, -4.864], [1.519, 7.369, -4.864], [-1.519, 1.561, -4.864], [-3.038, 4.38, -4.054], [0.0, 10.188, -4.054], [0.0, 4.38, -4.054], [3.038, 4.38, -4.054], [-1.519, 4.423, -3.02], [-4.557, 4.423, -3.02], [1.519, 4.423, -3.02], [4.557, 4.423, -3.02], [-1.519, 7.234, -2.931], [-4.557, 7.234, -2.931], [1.519, 7.234, -2.931], [4.557, 7.234, -2.931], [0.0, 7.276, -1.897], [-3.038, 7.276, -1.897], [3.038, 7.276, -1.897], [0.0, 1.469, -1.897], [-1.519, 4.288, -1.087], [1.519, 10.096, -1.087], [1.519, 4.288, -1.087], [-1.519, 10.096, -1.087], [0.0, 3.079, -1.02], [-3.038, 3.079, -1.02], [3.038, 3.079, -1.02], [0.0, 8.886, -1.02], [0.0, 5.69, -0.913], [-3.038, 5.69, -0.913], [3.038, 5.69, -0.913], [0.0, 11.498, -0.913], [-1.519, 4.504, 0.913], [-4.557, 4.504, 0.913], [1.519, 4.504, 0.913], [4.557, 4.504, 0.913], [-1.519, 7.116, 1.02], [-4.557, 7.116, 1.02], [1.519, 7.116, 1.02], [4.557, 7.116, 1.02], [0.0, 5.907, 1.087], [-3.038, 5.907, 1.087], [3.038, 5.907, 1.087], [0.0, 0.099, 1.087], [-1.519, 2.918, 1.897], [1.519, 8.726, 1.897], [1.519, 2.918, 1.897], [-1.519, 8.726, 1.897], [0.0, 2.961, 2.931], [-3.038, 2.961, 2.931], [3.038, 2.961, 2.931], [0.0, 8.769, 2.931], [0.0, 5.772, 3.02], [-3.038, 5.772, 3.02], [3.038, 5.772, 3.02], [0.0, 11.58, 3.02], [1.519, 5.814, 4.054], [-1.519, 5.814, 4.054], [4.557, 5.814, 4.054], [-4.557, 5.814, 4.054], [0.0, 2.826, 4.864], [3.038, 8.634, 4.864], [-3.038, 8.634, 4.864], [0.0, 8.634, 4.864], [1.519, 1.616, 4.931], [-1.519, 1.616, 4.931], [-1.519, 7.424, 4.931], [1.519, 7.424, 4.931], [1.522, 4.22, 5.029], [-1.519, 4.226, 5.04], [-1.523, 10.034, 5.04], [1.524, 10.036, 5.034], [0.001, 8.867, 6.849], [-3.03, 3.052, 6.861], [0.027, 3.026, 6.879], [3.012, 3.025, 6.886], [0.014, 5.628, 6.93], [3.032, 5.633, 6.944], [0.011, 11.473, 6.976], [-3.046, 5.66, 6.988], [-1.513, 4.447, 7.036], [4.556, 4.45, 7.035], [1.522, 4.415, 7.06], [-4.556, 4.455, 7.032], [0.002, 7.251, 7.759], [3.056, 7.25, 7.791], [0.061, 1.453, 7.887], [-3.093, 7.257, 7.9], [1.518, 7.266, 8.787], [-1.502, 7.292, 8.801], [-1.504, 1.472, 8.834], [-1.481, 4.319, 8.961], [-1.548, 10.142, 8.958], [1.511, 4.302, 9.043], [1.512, 10.161, 8.973], [-4.563, 7.29, 9.036], [-3.019, 4.336, 9.982], [-0.014, 4.364, 10.075], [3.049, 4.353, 10.071], [-0.024, 10.139, 9.981], [1.533, 7.298, 10.696], [-1.476, 7.266, 10.685], [4.498, 7.255, 10.716], [0.018, 6.008, 10.978], [3.017, 6.011, 10.9], [-2.901, 5.95, 10.865], [0.014, 8.524, 10.881], [3.014, 8.534, 10.877], [-2.868, 8.594, 11.084], [5.948, 5.877, 11.04], [-0.197, 2.81, 11.127], [-4.47, 7.102, 11.104], [0.201, 10.834, 13.194], [0.155, 2.965, 13.139], [0.249, 6.768, 13.373], [-4.435, 6.939, 13.537], [1.603, 8.781, 13.507], [1.646, 4.825, 13.66], [3.102, 2.979, 13.347], [-3.142, 4.935, 13.713], [2.947, 6.824, 13.757], [4.105, 4.883, 14.444], [-1.987, 2.967, 14.465], [-1.97, 6.88, 14.442], [-0.456, 8.818, 14.749], [-0.466, 4.848, 14.801], [-0.443, 1.064, 14.821], [-3.956, 6.85, 15.907], [2.099, 8.782, 15.878], [2.141, 4.891, 15.958], [-2.422, 8.77, 16.222], [-2.425, 4.907, 16.221], [3.646, 6.844, 16.239], [-1.163, 2.967, 16.757], [-1.138, 6.842, 16.722], [4.938, 4.906, 16.728], [0.124, 4.898, 17.307], [0.131, 8.78, 17.307], [0.12, 1.036, 17.326], [1.674, 6.85, 17.648], [-4.397, 4.912, 17.642], [1.68, 2.956, 17.661], [4.15, 6.835, 18.699], [-1.922, 4.908, 18.689], [-1.919, 8.781, 18.685], [-0.355, 2.972, 19.061], [-0.352, 6.839, 19.035], [-0.359, 10.711, 19.046], [0.933, 4.905, 19.606], [0.93, 8.778, 19.604], [0.932, 1.034, 19.605], [2.214, 6.844, 20.175], [-3.859, 4.903, 20.149], [2.222, 2.972, 20.165], [-2.292, 2.968, 20.521], [-2.288, 6.848, 20.512], [3.782, 4.902, 20.526], [0.183, 2.964, 21.568], [0.188, 6.833, 21.562], [0.183, 10.727, 21.549], [1.73, 4.903, 21.903], [1.737, 8.786, 21.903], [-4.335, 6.839, 21.884], [3.0, 6.842, 22.487], [-3.052, 4.909, 22.453], [3.0, 2.97, 22.482]]}}], "notes_on_the_results": {"notes": ["at electron barriers under 0.31 eV the Fermi level is inside r²SCAN's own conduction band, whose electrons may hold the barrier up", "the search could add or remove atoms at the chemical potentials given, as if from a reservoir, and the interface energy includes what that gained; had the two crystals been their only source, with pure elements left over, the same cells would give 1.79 J/m², or less if those elements reacted in turn", "the valence edge is the highest level on the k-mesh, without spin–orbit coupling, so the gap and the hole barrier may be a little over this method's converged values"]}, "run_times": ["structure search with the learned potential PET-MAD, 6 runs (227 to 235 atoms): 1,177 to 1,611 s each on 16 vCPUs (AMD EPYC).", "r²SCAN relaxation, 4 runs (229 to 235 atoms): 409 to 566 s each on 16 vCPUs (AMD EPYC, Intel Xeon).", "r²SCAN single point (235 atoms): 859 s on 60 vCPUs (Intel Xeon).", "r²SCAN single point, 3 runs (229 to 235 atoms): 190 to 243 s each on 60 vCPUs (AMD EPYC, Intel Xeon)."]}